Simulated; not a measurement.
{"formula": "Sb2TeS2", "space_group": "R3m", "property": "lattice thermal conductivity", "of": {"temperature_K": 300}, "method": {"name": "harmonic phonons by finite displacements in r²SCAN+rVV10", "program": "Our DFT code for the forces and phonopy 4.13 for the interpolation, with our own scripts for the force constants and sums", "known_error": "In our tests of r²SCAN, 11 of 136 crystals with a measured structure had an imaginary mode, and in 7 crystals whose lowest mode was at 20i to 73i cm⁻¹, VASP's lay within 9 cm⁻¹ of it."}, "notes": ["Wavevectors q are in the reciprocal axes of the conventional cell.", "The values leave out spin–orbit coupling.", "The remaining notes are on the crystal's structure and ground state.", "Without spin–orbit coupling, a narrow gap in r²SCAN+rVV10 of a compound of Sb, Te, Hg or Tl can be too wide as well as too narrow.", "With spin–orbit coupling a gap in r²SCAN+rVV10 is usually too narrow, so it needn't be nearer the real one than the gap without."], "structure": {"cell": {"a": 4.026, "c": 28.719}, "sites": [["Sb", "3a", 0, 0, 0], ["Sb", "3a", 0, 0, 0.2121], ["Te", "3a", 0, 0, 0.3958], ["S", "3a", 0, 0, 0.6048], ["S", "3a", 0, 0, 0.8312]], "relaxed_in": "r²SCAN+rVV10", "starting_structure": "a calculated one from the Alexandria database"}, "values": {"conductivity_W_per_m_K": null}, "ground_state": {"method": "r²SCAN+rVV10", "program": "our DFT code", "energy_above_hull_meV_per_atom": 44, "magnetic_order": "none"}, "notes_on_the_results": {"notes": ["No conductivity was calculated, since the Boltzmann equation needs every phonon to be real.", "There are imaginary modes at 2 of the 4 wavevectors that were calculated. The lowest calculated mode is 46i cm⁻¹ at q = (1/2, 0, 1/2). It has 69% of its kinetic energy on Sb and 29% on S, and moves the atoms mostly perpendicular to c. So the crystal would distort at 0 K, unless zero-point motion prevents it. Heat can make such a structure stable, which harmonic phonons can't show."]}, "run_times": {"this_property": ["Our DFT code, r²SCAN+rVV10 single point (5 atoms, 400 k-points): 13 s on 4 vCPUs (AMD EPYC).", "Our DFT code, r²SCAN+rVV10 single point, 35 runs: from 7 s (5 atoms, 400 k-points) to 51 s (10 atoms, 200 k-points) on 16 vCPUs, summing to 10 min.", "Our DFT code, r²SCAN DFPT permittivity and Born charges with their ground state (5 atoms, 200 k-points, 1,350-point k-mesh for the density and further k-points of its own for the field's response): 66 s on 16 vCPUs (AMD EPYC).", "phonopy, phonon spectrum and thermal properties from given force constants (5 atoms): 2 s on 4 vCPUs (AMD EPYC).", "phonopy, phonon density of states from given force constants (5 atoms): 2 s on 4 vCPUs (AMD EPYC).", "Together these used 3.1 vCPU-hours."]}}